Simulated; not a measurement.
{"formula": "Zn2ScO2(PO4)", "space_group": "C2/c", "property": "relaxed structure and formation energy", "method": {"name": "r²SCAN", "program": "dft", "known_error": "On oxides and halides in our tests, it missed measured formation enthalpies by 0.07 eV per atom and volumes by 1% on average. Its competing phases and elements may have used any of our builds. Put on one zero, their energies agreed within 0.13 meV per atom in nine of ten, but about one magnetic run in fifty ended in another state."}, "notes": ["A learned potential took the relaxation's first steps, and DFT finished it. No distortion of lower symmetry was looked for, except any that an order of spins or orbitals brings, so the crystal may be unstable against one.", "The hull is built from a list of measured and predicted phases of these elements, in the same method. Most of those were relaxed by a learned potential and then loosely by DFT, which in a few left the potential's cell as it was.", "In our tests the cohesive energies of 22 transition metals missed by 0.4 eV per atom on average, and a compound carries its elements' errors in proportion.", "A label such as O1 counts that element's sites, in the structure's order.", "Our list of phases has no other structure of this formula, so none was compared.", "The gap in r²SCAN is typically 20 to 30% too narrow, by our tests."], "caution": "Some of these results are doubtful; see the notes after them.", "values": {"formation_energy_eV_per_atom": -2.482, "energy_above_hull_meV_per_atom": 71, "cohesive_energy_eV_per_atom": 5.22, "band_gap_eV": 3.62, "gap_is_direct": true, "least_direct_gap_eV": 3.62, "density_g_per_cm3": 4.36, "volume_Å3_per_atom": 11.53, "magnetic_order": "none", "dimensions_of_bonding": 3, "is_polar": false, "nearest_neighbours_Å": {"P–O": 1.52, "Zn–O": 1.91, "Sc–O": 2.11}, "neighbours": {"Zn": "5 O (4 at 1.91 to 2.07 and 1 at 2.70 Å)", "Sc": "8 O at 2.11 to 2.39 Å", "P": "4 O (2 at 1.52 and 2 at 1.54 Å)", "O1": "1 P at 1.54 Å, 2 Sc at 2.11 and 2.39 Å and 1 Zn at 2.70 Å", "O2": "1 P at 1.52 Å, 1 Zn at 1.98 Å (P–O–Zn 152°) and 1 Sc at 2.37 Å", "O3": "3 Zn (1 at 1.91, 1 at 2.01 and 1 at 2.07 Å) and 1 Sc at 2.16 Å"}, "shortest_distances_of_other_pairs_Å": {"Zn–Zn": 2.78, "Zn–Sc": 3.36, "Sc–Sc": 3.76}, "lowest_mixture_of_other_formulas": [{"formula": "ScPO4", "space_group": "I4_1/amd", "share_of_atoms": 0.6, "formation_energy_eV_per_atom": -3.164, "structure_is_from": "the Materials Project"}, {"formula": "ZnO", "space_group": "P6_3mc", "share_of_atoms": 0.4, "formation_energy_eV_per_atom": -1.636, "structure_is_from": "the Materials Project"}], "energy_above_that_mixture_meV_per_atom": 71}, "structure": {"cell": {"a": 12.086, "b": 6.051, "c": 6.545, "beta": 105.5}, "sites": [["Zn", "8f", 0.2383, 0.0975, 0.1521], ["Sc", "4e", 0, 0.8465, 0.25], ["P", "4e", 0, 0.3499, 0.25], ["O", "8f", 0.0123, 0.1895, 0.0756], ["O", "8f", 0.1008, 0.507, 0.323], ["O", "8f", 0.183, 0.0966, 0.8336]], "relaxed_in": "r²SCAN", "before_relaxation": {"source": "a calculated one from the Alexandria database", "space_group": "C2/c", "cell": {"a": 11.196, "b": 7.623, "c": 6.697, "beta": 107.47}, "sites": [["Zn", "8f", 0.1983, 0.0023, 0.0974], ["Sc", "4e", 0, 0.7485, 0.25], ["P", "4e", 0, 0.3654, 0.25], ["O", "8f", 0.0002, 0.2483, 0.0636], ["O", "8f", 0.1123, 0.4979, 0.3087], ["O", "8f", 0.1524, 0.0931, 0.8234]]}}, "notes_on_the_results": {"notes": ["The crystal's relaxation moved far from the starting structure.", "Through its 5 O, Zn shares edges with 1 Zn and 3 Sc, and corners with 4 Zn (Zn–O–Zn 110 to 125°) and 2 P. Through its 8 O, Sc shares edges with 6 Zn, 2 Sc and 2 P, and corners with 2 P. Through its 4 O, P shares edges with 2 Sc, and corners with 4 Zn and 2 Sc.", "The formation energy is relative to hcp Zn, hcp Sc (ferromagnetic in r²SCAN, unlike the real metal; the moments lower that metal by about 40 meV per Sc atom), black P (measured enthalpies usually start from red P or else from white P, which lies higher) and O₂ molecules.", "No moments survive from a start with parallel spins.", "The band gap is direct, at Γ."]}, "run_times": {"relaxation_and_ground_state": ["The learned potential PET-MAD, first guess at the structure, which DFT may not use (20 atoms): 17 s on 4 vCPUs (AMD EPYC).", "r²SCAN single point (20 atoms, 48 k-points, spin-polarised): 21 s on 4 vCPUs (AMD EPYC).", "r²SCAN single point (20 atoms, 180 k-points): 9 s on 16 vCPUs (AMD EPYC).", "r²SCAN relaxation, 2 runs (20 atoms, 48 k-points): 6 s (2 steps) and 17 s (12 steps) on 16 vCPUs (AMD EPYC).", "r²SCAN single point with band energies (20 atoms, 48 k-points, bands at 103 k-points): 10 s on 16 vCPUs (AMD EPYC).", "r²SCAN single point with band energies (20 atoms, 48 k-points, bands at 5 k-points): 10 s on 4 vCPUs (AMD EPYC).", "Together these used 14 vCPU-minutes."]}}